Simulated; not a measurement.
{"formula": "AlN", "space_group": "P6_3mc", "property": "point defect", "of": {"defect": "Y on Al's site"}, "method": {"name": "r²SCAN supercell at one k-point, searched from several starting structures in PBEsol, corrected for its size, and set against HSE06's band edges, with the energies of the states that are stable or nearly so from a larger supercell of 156 atoms", "program": "VASP 6.6.1, with our DFT code for the band edges and the permittivity, and pydefect 0.10.1 for the correction", "known_error": "This sort of defect wasn't checked systematically, but donors' levels deeper than 0.1 eV were 0.4 eV from measured ones on average, and anion vacancies' 0.6 eV, and localised holes were up to 0.8 eV too deep; formation energies were 0.5 eV off for Schottky and Frenkel pairs, nearly all in halides, and a like calculation of neutral oxygen vacancies was 0.8 eV off; those tests had no larger supercell."}, "notes": ["Charges from +2 to −4 were calculated, in a supercell of 64 atoms whose images lie 9.6 Å apart. There, at one mean-value k-point, away from Γ, VASP relaxed 28 defect structures with PBEsol, and then, with r²SCAN, the best at each charge that the defect held. A relaxation stops, often at its first step in the second functional, once it is predicted to gain under 4 meV more in the first or 8 meV in the second, and that gain is counted. One that runs out of steps may have up to 50 meV left. The size correction (after Kumagai and Oba) uses a static permittivity of 7.7 to 9.1 by axis.", "N₂ is taken as no richer than at 1000 K and 1 bar, and all else is at 0 K.", "The remaining notes are on the crystal's structure and ground state.", "The gap in r²SCAN is typically 20 to 30% too narrow, by our tests."], "caution": "Some of these results are doubtful; see the notes after them.", "values": {"host_band_gap_eV": 5.6, "stable_charges": [1, 0], "transition_levels": [{"charges": "+1/0", "above_valence_band_eV": 0.48, "below_conduction_band_eV": 5.11, "kind": "hole localised at the defect"}], "formation_energy_with_fermi_level_at_valence_band_top_eV": {"+1": 1.65, "0": 2.13, "-1": 8.07}, "formation_energy_with_fermi_level_in_mid_gap_eV": 2.13, "growth_for_these_energies": {"favours_the_defect": "most", "chemical_potentials_from_elements_at_0_K_eV": {"Y": -1.02, "Al": -0.36}, "in_equilibrium_with": ["solid YN from the Materials Project"]}, "unpaired_electrons": {"+1": 1, "0": 0}, "capture_of_a_carrier": {"charge_before": 1, "captures": "electron", "zero_phonon_line_eV": 5.11, "relaxation_energy_eV": 0.66, "mean_phonon_energy_meV": 73, "huang_rhys_factor": 9.1, "classical_barrier_to_nonradiative_capture_eV": 7.46, "emission_peak_if_radiative_eV": 4.45, "emission_width_at_300_K_eV": 0.55}}, "structure": {"cell": {"a": 3.107, "c": 4.979}, "sites": [["Al", "2b", "1/3", "2/3", 0], ["N", "2b", "1/3", "2/3", 0.3816]], "relaxed_in": "r²SCAN", "starting_structure": "a measured one from the Crystallography Open Database"}, "ground_state": {"method": "r²SCAN", "program": "our DFT code", "energy_above_hull_meV_per_atom": 0, "magnetic_order": "none"}, "notes_on_the_results": {"notes": ["Aligned by the mean electrostatic potential, HSE06's valence-band top lies 0.67 eV below r²SCAN's, and its conduction-band bottom 0.02 eV above r²SCAN's, whose gap is 4.91 eV with the supercell's settings. Unless it is said below, a deep level stays put while those edges move, so its depth changes by that edge's shift.", "With r²SCAN, VASP also relaxed the states that are stable or nearly so in a larger supercell, of 156 atoms whose images lie 12.3 Å apart, and corrected them likewise. That changed their energies by −0.05 eV at +1 with the hole trapped and −0.02 eV at 0. The results include those changes, while the structures, the relaxation that follows a capture and any other state's energy are the first cell's. Counting from the valence-band top, the first cell alone gave (+1/0) at 0.46 eV.", "At the level (+1/0) the hole is localised on and around one N (one with 3 Al and 1 Y neighbours). Its energy is taken from the orbital that it empties, in the distorted cell with that orbital filled, since r²SCAN would spread it out, and moves with the valence-band top from r²SCAN to HSE06. No negative state was found to be stable in the gap (though the crossing (0/−1) lies only 0.34 eV inside the conduction band).", "At a charge of 0, it has 4 N at 2.15 to 2.19 Å, where Al had 4 N at 1.89 Å. At a charge of +1 the defect has the localised hole. 48% of its orbital is on one N, with 24% on one Y and 6% on another N nearby. The first N's 3 bonds to Al, of 1.85 Å, lengthen by between 0.05 and 0.08 Å, and its bond to Y, of 2.15 Å, lengthens by 0.05 Å.", "At a charge of +1 the defect can capture an electron from the conduction-band bottom, which frees 5.11 eV. The atoms then move, by 1.6 amu^½ Å in mass-weighted distance, and give 0.66 eV to phonons, so the emission peaks at 4.45 eV. Of that relaxation, 0.24 eV is the correction for the cell's size, mostly for the ions' polarisation beyond it. The motion and its forces are only those within the cell. By the forces that set off that motion, the phonons' mean energy is 73 meV, and so the Huang–Rhys factor is 9.1. That makes the band 0.52 eV wide at half its height in the cold, and 0.55 eV at 300 K. The two states' parabolas cross 7.5 eV up, which is the classical barrier to capture without light. Any error in HSE06's gap passes into these energies. Stiff modes rule the phonons' mean energy, so the Huang–Rhys factor is a lower bound. In our tests in GaN, this method's emission peaks were 0.15 to 0.9 eV too low.", "With the Fermi level at the valence-band top, the formation energy is 14.54 eV at a charge of −2, 21.21 eV at −3 and 28.27 eV at −4. By these runs those charges are never stable, and in a larger cell the defect may not keep them.", "An electron that might trap itself beside it wasn't sought. Only the nearest neighbours are listed, so longer bonds may be left out. Where Y has a partly filled d shell, its levels are less sure, since r²SCAN misplaces such a shell. HSE06 often makes so wide a gap too narrow, by a few tenths of an eV or, in the widest, by over 2 eV, so levels may lie further from one edge or both than is given, and one just inside the true gap may be missed. The edges' error also passes into the formation energies of charged states, and of those with a shallow or localised carrier.", "The remaining notes are on the crystal's structure and ground state.", "Only estimates put some other structures of this formula higher, so one may still be lower. They rest partly on a stored DFT result in our DFT code's r²SCAN, and partly on structures that a learned potential relaxed, and DFT didn't."]}, "run_times": {"this_property": ["Our DFT code, r²SCAN single point (4 atoms, 320 k-points): 4 s on 4 vCPUs (AMD EPYC).", "Our DFT code, HSE06 single point (4 atoms, 144 k-points): 3 s on 16 vCPUs (AMD EPYC).", "Our DFT code, r²SCAN single point with band energies (4 atoms, 600 k-points, bands at 4 k-points): 4 s on 4 vCPUs (AMD EPYC).", "Our DFT code, r²SCAN DFPT Γ-point phonons, permittivity and Born charges with their ground state (4 atoms, 320 k-points, 320-point k-mesh for the density and further k-points of its own for the field's response): 8 s on 4 vCPUs (Intel Xeon).", "pydefect, finite-size charge corrections, 37 runs: 2 to 4 s each on 4 vCPUs, summing to 80 s.", "Its runs, timed or not, include those on the perfect crystal, and any on an element, but not those behind its hull of competing phases."]}}